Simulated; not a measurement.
{"title": "Diffusion of V through Ta₂AlC, by Al vacancies", "series": ["Guests in Ta₂AlC, on the Al site", "V in conducting carbides, on a metal's site"], "method": "Plane-wave PAW DFT in our DFT code, in a neutral periodic cell of the ideal crystal, of fixed size, at 0 K, with no zero-point energy or spin–orbit coupling. The learned potential PET-OMat-S 1.0 proposed starting structures, and gives none of the values. r²SCAN relaxed them with quicker settings: a 2×2×2 k-mesh, a smearing of 0.2 eV, coarser grids, larger cores for a host's late metals, and plane waves that fade out around 390 eV. r²SCAN's energies are single points at those structures, on a 6×6×5 mesh (interpolated from a coarser one) with that cutoff at 390 eV and a search for lower electronic and magnetic states, and are extrapolated from a smearing of 0.1 eV to none. PBEsol, RPBE and optB86b-vdW gave single points on the coarse mesh, with spin only where r²SCAN has moments and with those structures stretched to each one's own lattice, and take r²SCAN's correction for the mesh. Tantalum has 13 valence electrons.", "search": "The potential found 10 forms and tried 32 paths between them. r²SCAN then made 11 relaxations, screened the saddles that could matter by single points, and made 3 climbing-image elastic bands, from bent starts. No saddle's vibrations were calculated. The search allows one vacancy, within 6.1 Å of the guest, and at most one host atom on a wrong site, so it leaves out clusters of vacancies. This is diffusion through the perfect lattice, while in a real film grain boundaries are often much faster.", "definitions": "The migration barrier is the highest saddle of the lowest path found on which the guest can travel without end, over the defect's lowest form. The pair has to travel as a whole, so the vacancy must also get round the guest, or leave it and come back. A binding energy is positive where the two attract. The activation energies are the highest saddle over the lone guest on its site, with and without the cost of making the vacancy, and hold at low temperature while few guests are paired. But where a vacancy costs less than the binding energy, most guests on these sites are paired in equilibrium, so the one with equilibrium vacancies counts from the pair, and equals the migration barrier. Clusters aren't allowed for. A guest that prefers another sort of site has to pay that difference too. A removed host atom joins its own pure element (body-centred cubic Ta; face-centred cubic Al; diamond), so energies for different sites aren't for one equilibrium. A relaxation volume is by how much the defect would swell the crystal at a fixed shape (which the bulk modulus also assumes), and directions are on the conventional cell's three axes.", "known_errors": "Against measurements, the main method's activation energies with equilibrium vacancies, taken at a pure element's chemical potential or midway between the two and not at these records' narrower limits, were 51% off on average (2.25 eV, and at worst 101% too high, for Mo in MoSi₂) for 10 cases in TiC, ZrC, NbC, NiAl, MoSi₂, TiSi₂, CoSi₂ and TiN, and 9 were too high. That misses our mark for the values. The other functionals erred alike. The cell's size and the search's limits explain a part. The rest, which wasn't tested, is probably that real samples are off stoichiometry, and diffuse by clusters of defects or along boundaries. So diffusion in a real film may be many decades faster. The barrier wasn't checked apart from the other terms. In tests, a final mesh 1.6 times as dense moved 9 barriers by 0.01 eV on average (0.4% of their size, and 0.03 eV at most), and 21 vacancies' formation energies by 0.03 eV on average (1.4% of their size, and 0.13 eV at most). Cells of twice the size moved 14 barriers by 0.09 eV on average (3.0% of their size, and 0.39 eV at most), and 12 vacancies' formation energies by 0.07 eV on average (2.3% of their size, and 0.29 eV at most). VASP in our DFT code's place moved 7 barriers by 0.01 eV on average (0.3% of their size, and 0.02 eV at most), and 4 vacancies' formation energies by 0.01 eV on average (0.3% of their size, and 0.02 eV at most). The search can miss a lower path or form. Of 53 routes that a test searched again, twice as hard and with other potentials, 4 ended with a saddle or a resting form over 0.1 eV lower, and 2 with one that much higher, by up to 23% of the barrier. Binding energies are less sure in proportion. The denser mesh moved 7 of them by 0.03 eV on average (9% of their size, and 0.06 eV at most), and the larger cells moved 10 by 0.04 eV (10%, and 0.14 eV at most).", "host": {"name": "Ta₂AlC", "structure": "layered MAX phase", "space_group": "P6_3/mmc (194)", "r²SCAN lattice constants, Å": [3.076, 3.076, 13.93], "r²SCAN bulk modulus, GPa": 205, "supercell": "128 sites, at least 12.3 Å from their images", "formation energy, eV per atom": {"r²SCAN": -0.62, "PBEsol": -0.58, "RPBE": -0.56, "optB86b-vdW": -0.57}}, "values": {"vacancy's formation energy, eV": {"against pure Al": {"r²SCAN": 2.94, "PBEsol": 3.01, "RPBE": 2.71, "optB86b-vdW": 2.92}}, "activation energy with equilibrium vacancies, eV": {"against pure Al": {"r²SCAN": 4.17, "PBEsol": 4.18, "RPBE": 3.86, "optB86b-vdW": 4.08}}, "binding energy of the lowest pair, eV": {"r²SCAN": -0.05, "PBEsol": -0.07, "RPBE": -0.07, "optB86b-vdW": -0.07}, "activation energy at a fixed concentration of vacancies, eV": {"r²SCAN": 1.23, "PBEsol": 1.17, "RPBE": 1.15, "optB86b-vdW": 1.16}, "r²SCAN binding energy of a pair 5.33 Å apart, eV": -0.05, "the path's highest hop that moves the guest": {"in which": "the guest moves 3.18 Å", "its top over the lowest pair, eV": {"r²SCAN": 1.18, "PBEsol": 1.1, "RPBE": 1.08, "optB86b-vdW": 1.09}}, "directions": "That barrier is for travel within the (0 0 1) plane or any equivalent. No way in all three dimensions was established. A vacancy that goes further than 6.1 Å from the guest wasn't tried, and might open more directions at that barrier.", "agreement": "r²SCAN, PBEsol, RPBE and optB86b-vdW put the migration barrier from 1.08 to 1.18 eV, a spread of 8% of r²SCAN's value."}, "the lowest form, in r²SCAN": {"form": "The guest is on a site of Al, 0.02 Å from its centre. Empty site: Al (5.3 Å from the guest).", "guest's nearest atoms' distances, Å": {"Ta": [2.85, 2.85, 2.85, 2.85, 2.86, 2.86], "Al": [3.0, 3.03, 3.03, 3.04, 3.07, 3.08]}, "guest's moment, μB": 1.37, "relaxation volume, Å³": 0.2, "guest's moment in the other methods, μB": {"PBEsol": 0.0, "RPBE": 0.0, "optB86b-vdW": 0.0}, "atoms around the guest (x y z from it, Å)": "Ta -1.52 0.89 2.24; Ta -1.52 0.89 -2.24; Ta 0.01 -1.76 2.25; Ta 0.01 -1.76 -2.25; Ta 1.54 0.89 -2.24; Ta 1.54 0.89 2.24; Al -1.49 -2.61 0.00; Al 1.52 2.62 0.00; Al 1.51 -2.63 0.00; Al 3.04 0.03 0.00; Al -3.07 0.09 0.00; Al -1.59 2.64 0.00"}, "the highest saddle, in r²SCAN": {"on a hop in which": "the guest moves 3.18 Å", "guest's nearest atoms' distances, Å": {"Ta": [2.58, 2.58, 3.06, 3.06, 3.07, 3.07], "Al": [2.59, 2.79]}, "guest's moment, μB": 1.81, "relaxation volume, Å³": 1.2, "guest's moment in the other methods, μB": {"PBEsol": 0.0, "RPBE": 0.0, "optB86b-vdW": 0.0}, "atoms around the guest (x y z from it, Å)": "Ta 1.02 -0.60 2.30; Ta 1.02 -0.60 -2.30; Al -2.25 1.29 0.00; Al 2.41 -1.39 0.00; Ta -0.55 2.04 2.21; Ta -0.55 2.04 -2.21; Ta -2.05 -0.56 2.21; Ta -2.05 -0.56 -2.21"}, "path": {"about": "Energies here are r²SCAN's with the quicker settings, over form A, which is the lowest with the final ones. These hops can be repeated without end, and each round advances the guest by 2.66 Å along [1 2 0] on average.", "forms": {"A": {"energy, eV": 0.0, "form": "The guest is on a site of Al, 0.02 Å from its centre. Empty site: Al (5.3 Å from the guest)."}, "B": {"energy, eV": 0.01, "form": "The guest is on a site of Al, 0.07 Å from its centre. Empty site: Al (3.1 Å from the guest)."}}, "hops": [{"from": "A", "to": "B", "in which": "an atom of Al moves 2.92 Å", "top, eV": 0.71}, {"from": "B", "to": "B", "in which": "the guest moves 3.18 Å", "top, eV": 1.14}, {"from": "B", "to": "B", "in which": "an atom of Al moves 2.82 Å", "top, eV": 0.39}, {"from": "B", "to": "A", "in which": "an atom of Al moves 2.92 Å", "top, eV": 0.71}]}, "run_times": ["r²SCAN relaxation of the perfect supercell, in our DFT code (128 atoms): 80 s on 16 vCPUs (AMD EPYC).", "r²SCAN single points at the full cutoff, on the fine mesh with a search for lower electronic states, and on the coarse mesh, in our DFT code, 2 runs (127 to 128 atoms): 468 to 488 s each on 32 vCPUs (AMD EPYC).", "single points in PBEsol, RPBE, optB86b-vdW, in our DFT code, 2 runs (127 to 128 atoms): 179 to 204 s each on 8 vCPUs (AMD EPYC, Intel Xeon).", "relaxations of a reference crystal or molecule in each functional, in our DFT code, 10 runs (1 to 8 atoms): 4 to 43 s each on 8 vCPUs (AMD EPYC, Intel Xeon).", "a search for forms and paths with the learned potential PET-OMat-S 1.0, which only proposes structures (127 atoms): 507 s on 8 vCPUs (AMD EPYC).", "a stretch of the search for the lowest path, which is many r²SCAN relaxations and elastic bands, in our DFT code (127 atoms): 289 s on one H100.", "r²SCAN single points at the full cutoff, on the fine mesh with a search for lower electronic states, and on the coarse mesh, in our DFT code, 4 runs (127 to 128 atoms): 31 to 36 s each on one H100.", "single points in PBEsol, RPBE, optB86b-vdW, in our DFT code, 2 runs (127 to 128 atoms): 34 to 102 s each on one H100.", "a search for single sites' forms with the learned potential PET-OMat-S 1.0, which only proposes structures, 2 runs (127 to 128 atoms): 71 to 206 s each on 4 vCPUs (AMD EPYC).", "r²SCAN relaxations of one site, in our DFT code, 2 runs (127 to 128 atoms): 257 to 411 s each on 8 vCPUs (AMD EPYC, AMD EPYC 9755)."]}